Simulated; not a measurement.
{"formula": "Y2Rh3Ge5", "space_group": "Ibam", "property": "surface energy and work function", "of": {"face": "(1 1 0)", "terminations": ["RhGe, with 2 Ge at 0.27 Å beneath it as cut", "Y, with Rh at 0.46 Å beneath it as cut"]}, "method": {"name": "r²SCAN on a slab", "program": "dft", "known_error": "In our r²SCAN tests, work functions were 0.2 eV too low on average and up to 0.7 (37 faces of 16 crystals), and five elements' mean surface energies within 21% of measurement; compounds' are untested."}, "notes": ["The surface stress is rough: in our test on one face of a metal, it went from 0.8 to 1.9 N/m with the mesh and the thickness.", "The cut breaks 21.6 Y–Ge (2.96 to 3.27 Å), 10.8 Rh–Ge (2.37 to 2.49 Å) and 4.3 Y–Rh (3.38 Å) bonds per nm², for the two new faces together.", "The slab's two sides differ, so its energy and stress are their means, and any pair of numbers is in the order of the terminations.", "The slab is bare and stoichiometric. A learned potential (PET-OMat) chose its cut and starting positions, from which r²SCAN relaxed it, with its middle held. A reconstruction may have been missed, and no other thickness was tried."], "caution": "Some of these results are doubtful; see the notes after them.", "structure": {"cell": {"a": 10.056, "b": 11.852, "c": 5.95}, "sites": [["Y", "8j", 0.2289, 0.3657, 0], ["Rh", "4a", 0, 0, 0.25], ["Rh", "8j", 0.1069, 0.6419, 0], ["Ge", "4b", 0.5, 0, 0.25], ["Ge", "8g", 0, 0.2207, 0.25], ["Ge", "8j", 0.1629, 0.098, 0]], "relaxed_in": "r²SCAN", "starting_structure": "a calculated one from the Materials Project", "slab": {"atoms": 40, "thickness_A": 15.3, "surface_cell": {"a": 5.95, "b": 8.32, "gamma": 69.1}}}, "values": {"mean_surface_energy_J_per_m2": 1.45, "work_function_eV": [4.51, 3.72], "mean_tensile_surface_stress_averaged_over_directions_N_per_m": 2.2, "outer_atoms_move_out_from_slab_middle_A": [{"Ge": 0.03, "Rh": -0.27}, {"Y": -0.29}]}, "ground_state": {"method": "r²SCAN", "program": "dft", "energy_above_hull_meV_per_atom": 0, "magnetic_order": "ferromagnetic", "kind_of_order_is_decided_in_this_method": false}, "notes_on_the_results": {"notes": ["The slab loses the crystal's weak moments, of up to 0.11 μB, so its energy is counted from the crystal without them. A run can lose moments even where they would lower its energy, so a slab with moments may be lower.", "Another cut of this face gives 1.42 J/m², as the mean of its two sides.", "Another cut of this face gives 1.45 J/m².", "The remaining notes are on the crystal's structure and ground state.", "The crystal's relaxation began in space group C2/c with 20 atoms in the primitive cell, and ended within 0.03 Å of the higher symmetry of space group Ibam.", "The magnetic order is undecided, since the lowest states are too close to rank with confidence. DFT often gives a metal weak moments that the real one lacks, so this one's may not be real."]}, "run_times": {"this_property": ["The learned potential PET-OMat, first guess at the structure, which DFT may not use (20 atoms): 12 s on 4 vCPUs (AMD EPYC).", "The learned potential PET-OMat, screening and relaxations of candidate slabs, 3 runs (at most 96 atoms): from 77 s (1 face) to 5.1 min (12 faces) on 16 vCPUs, summing to 8.5 min.", "r²SCAN relaxation in a fixed cell, 9 runs (spin-polarised, cell with vacuum): from 2.9 min (40 atoms, 28 k-points, 5 steps) to 34 min (80 atoms, 20 k-points, 10 steps) on 16 vCPUs (Intel Xeon), summing to 1.8 h.", "r²SCAN single point, 13 runs: from 67 s (40 atoms, 60 k-points, cell with vacuum) to 42 min (80 atoms, 35 k-points, spin-polarised, cell with vacuum) on 16 vCPUs (Intel Xeon), summing to 94 min.", "Together these used 57 vCPU-hours.", "These runs were for 5 cuts of its faces together."]}}